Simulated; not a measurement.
{"title": "Selective deposition: H₂ [hydrogen] on what MoCp₂H₂ [bis(cyclopentadienyl)dihydridomolybdenum] leaves on amorphous TiO₂ with 4.1 OH per nm²", "notation": "A star marks what is bound to the surface. Cp is cyclopentadienyl. Where an atom is called the face's, it may be the fragment's.", "series": [{"series": "Selective deposition: H₂ [hydrogen] on what MoCp₂H₂ [bis(cyclopentadienyl)dihydridomolybdenum] leaves on each surface", "what_changes": "the surface"}, {"series": "Selective deposition: H₂ [hydrogen] on what each precursor leaves on amorphous TiO₂ with 4.1 OH per nm²", "what_changes": "the precursor"}, {"series": "Selective deposition: each co-reactant on what MoCp₂H₂ [bis(cyclopentadienyl)dihydridomolybdenum] leaves on amorphous TiO₂ with 4.1 OH per nm²", "what_changes": "the co-reactant"}], "method": {"slab": "The slab is a free film of fixed area, which a learned potential quenched from the melt and r²SCAN+rVV10 relaxed. Its lower part is held, and its back is bare. r²SCAN+rVV10 chose the places of three split water molecules on top, and found none of the potential's annealed forms lower. It carries the product of the fastest first reaction that was found, O–H* + MoCp₂H₂ → O–MoH(C₅H₅)₂* + H₂. For this record DFT relaxed all but the 47 held atoms of the slab's 138 (MoTi₃₆C₁₀H₁₆O₇₅), in a periodic cell of 13.00 by 13.00 Å at 120° (1.46 nm²) that is 30 Å high.", "dft": "Plane-wave PAW DFT, with a cutoff of 540 eV (around which the plane waves fade out), the Γ point alone, Gaussian smearing of 0.01 eV and a dipole correction. Each gas is one molecule in a box, at the same cutoff. Structures were converged on r²SCAN+rVV10's own forces, to 0.03 eV/Å unless a doubt says otherwise, by our optimiser, in which a learned potential only chooses the next point. Each energy is then a single point with a search for lower electronic states, magnetic ones included. The values in HSE06-D3(BJ), optB88-vdW and rev-vdW-DF2 are such single points on r²SCAN+rVV10's structures, and not those methods' own minima or saddles. ωB97M-V was run only where r²SCAN+rVV10 gives the slab a gap of over 1.2 eV in all the states concerned.", "search_for_poses": "The bound state is the lowest unreacted one that the searches for reactions met, so only places near the reacting sites were tried.", "search_for_reactions": "The sorts of reaction were chosen by rule, from the molecule's groups and the face's sites. Each was searched with the potential PET-MAD (PET-MAD-S 1.6, learned from r²SCAN without spin), with D3(BJ) added, from many docked starts at a few sites of each kind, by climbing from half-made bonds and by driving them. A second search with a learned potential proposed further paths. DFT followed the likeliest paths of the likeliest sorts, going by their tops and by how firmly their products are held. A product is its own path's, where one was joined, and a lower one may lie at another site. A saddle has a negative curvature in DFT, and was followed down on both sides. No barrier was searched for between the gas, the bound state and a path's own start. A lower path, or another reaction altogether, may exist.", "warnings": "The optimiser's points go through the program's interface for dynamics, which can warn of a trajectory's energy whenever the search jumps to an unrelated structure. A real change of electronic state at a given structure shows against its single point, and is then listed as a doubt.", "states": "All of these are r²SCAN+rVV10's, unless a key names another method. An atom's number is its place in the cell, and a bonded neighbour is any atom within about 1.3 times the sum of the covalent radii, which at a saddle can be a mere contact. Energies count from the surface before the step, with any arriving gas far away. An imaginary wavenumber is from DFT's curvature along a direction that the optimiser's model gave, so its size is a lower limit. A slab's gap and edges are those of the whole thin slab at its k-points, surface states and underside included, so they aren't the material's own. Where a molecule has no bound empty level, its LUMO is a state of its box. The dipole is the whole cell's, and is positive where its positive end is on top. Positions are those of the molecule and the atoms that hold it, with the vacuum along +z."}, "known_errors": ["This method's transition states missed our check against measurements: r²SCAN+rVV10 put 18 of 19, mostly of small molecules on silicon and metals, lower against the gas than experiments do, and was off by 0.38 eV on average (76% of their mean size, or 3.7 decades in a rate at 250 °C), and rev-vdW-DF2 by 0.30 eV (59%). A second check judged r²SCAN+rVV10's mean errors by pass marks that we fixed beforehand. Its measurements are mostly of small molecules, and its desorptions mostly of weakly bound ones, near 200 K. The 55 free-energy barriers to desorption from metals were 22% off, mostly too high, which passes, but is no better than guessing one value for all (rev-vdW-DF2 was 30% off, mostly too low, and misses). Without Au and Ag r²SCAN+rVV10's error is 32%, which would miss. The 31 on bare oxides and graphite were 18% off, which passes (rev-vdW-DF2 was 29% off, and misses). The 20 prefactors of desorption were 1.5 decades off, mostly too high, which only just passes, but is no better than guessing one value for all. The 16 free-energy barriers to a first reaction on metals were 26% off, mostly too low, which misses (rev-vdW-DF2 was 26% off, mostly too low, and misses). The 14 free-energy barriers to a layer's decomposition on metals were 51% off, mostly too high, which misses, and is no better than guessing one value for all (rev-vdW-DF2 was 50% off, and misses). The worst was four times too high, in a perfect layer that left its fragments no free site, and 3 more layers gave no value. The 10 chances that a precursor reacts at a collision were 4.2 decades off, too high in 8, which misses, and is no better than guessing one value for all (rev-vdW-DF2 was 4.0 decades off, too high in 8, and misses). About half of those references are our estimates from the dose that saturates a face, whereas the calculation is for its best site. The 12 chances that H₂ or CH₄ reacts at a collision with a metal were 1.6 decades off, too high in 12, which passes (rev-vdW-DF2 was 1.0 decades off, too high in 10, and passes). The 43 full layers' densities were 27% off, which misses. On metals the outcome was right for 42 of 43 molecules that react on heating, and 18 of 27 that leave whole, which misses. Another 5 of its slowest cases hadn't ended. No rate was checked for a precursor of Mo, Ru or Hf, on a native oxide, or for any precursor on a layer.", "In r²SCAN+rVV10, 39 bound states moved by 0.02 eV on average (1% of the binding), and by 0.2 eV at most. The tops of 34 fastest reactions moved by 0.11 eV (11% of the barrier): four were lower by 0.1 to 0.5 eV, and three were higher, the worst by 0.8 and 1.2 eV. Once a slower reaction's top fell by 0.5 eV, which made it the fastest. Both searches share their potentials and their rules for sites, so they can miss the same path.", "Outside the rates, energies are electronic ones, extrapolated to no smearing, with no zero-point, thermal or entropy terms and no spin–orbit coupling. They hold for this slab and coverage, and the slab's size wasn't varied for this case.", "The face is one ideal slab, without steps, defects or impurities other than any that its description names, and it carries one such molecule in each cell.", "These are calculated steps on ideal slabs, and no forecast of whether or where a film grows, even where the methods agree. A rule that we built on such steps called 22 of 50 published cases of selective deposition rightly (44%), where always saying “no selectivity” gets 25."], "binding": {"value": {"quantity": "adsorption energy, which is negative where it binds. With its sign turned it's the barrier to desorption, if none lies in the way of adsorption", "eV": {"r²SCAN+rVV10": -0.09, "HSE06-D3(BJ)": -0.11, "optB88-vdW": -0.12, "rev-vdW-DF2": -0.1}, "agreement": "The slab's 4 methods with dispersion agree on the sign, and span 0.03 eV, about a value near zero."}, "held_by": "no bond or hydrogen bond, going by distances", "shortest_distances_Å": {"its H to the face's O": 2.63}, "states": {"the surface alone": {"bonded_neighbours_Å": {"Ti67": "O38 1.79, O109 1.81, O74 1.83, O24 1.84", "O109": "H110 0.97, Ti67 1.81"}, "bader_charges_e": {"Ti67": 2.28, "O109": -1.15}, "gap_eV": {"r²SCAN+rVV10": 0.89, "HSE06-D3(BJ)": 1.85}, "band_edges_from_the_vacuum_eV": {"r²SCAN+rVV10": {"highest_filled": -4.47, "lowest_empty": -3.58}, "HSE06-D3(BJ)": {"highest_filled": -5.0, "lowest_empty": -3.14}}, "dipole_e_Å": 1.11}, "the free molecule": {"bonded_neighbours_Å": {"H139": "H140 0.74", "H140": "H139 0.74"}, "bader_charges_e": {"H139": 0.0, "H140": 0.0}, "homo_lumo_gap_eV": {"r²SCAN+rVV10": 10.91, "HSE06-D3(BJ)": 11.49}}, "the bound molecule": {"bonded_neighbours_Å": {"Ti67": "O38 1.79, O109 1.81, O74 1.84, O24 1.84", "O109": "H110 0.97, Ti67 1.81", "H139": "H140 0.74", "H140": "H139 0.74"}, "bader_charges_e": {"Ti67": 2.28, "O109": -1.16, "H139": -0.03, "H140": 0.03, "sum over the atoms from the gas": 0.0}, "gap_eV": {"r²SCAN+rVV10": 0.89, "HSE06-D3(BJ)": 1.85}, "dipole_e_Å": 1.1}}, "vibrations": {"method": "r²SCAN+rVV10, harmonic, with imaginary wavenumbers written as negative", "moving_atoms": "H2", "zero_point_energy_less_the_reactants_eV": 0.04, "wavenumbers_per_cm": [4377, 288, 228, 149, 99, -16]}, "positions_Å": "O24 6.79 7.97 15.68; O38 4.04 9.04 16.43; Ti67 5.04 7.59 16.12; O74 4.34 6.69 14.68; O109 5.00 6.56 17.61; H110 5.39 5.69 17.44; H139 6.35 8.55 19.93; H140 6.03 8.02 19.53"}, "reactions": [{"sort": "scission of its H–H bond across the fragment's bond to the face", "equation": "MoH(C₅H₅)₂* + H₂ → MoH₂(C₅H₅)₂* + H*, with that H on an atom that held the fragment, and then MoC₁₀H₁₂ leaves to the gas", "outcome": "DFT's search first gave no path. All the structures that it had calculated, on any proposed path, were then linked to their near neighbours. The top that is given is the highest structure on the lowest such chain from the whole molecule to a product of this sort, perhaps at another site. That product lies at about -0.8 eV in r²SCAN+rVV10, but the products that are given are the first search's. Any doubts or notes on a saddle or a path are the first search's. The by-product was then taken away and the rest relaxed by DFT, with no saddle for its leaving searched for.", "doubts": ["Its top is the highest structure on the lowest way through all that DFT's search calculated, and may be no true saddle.", "Some of these results are doubtful; see the notes after them."], "values": [{"quantity": "barrier, from the bound molecule to the approximate top", "eV": {"r²SCAN+rVV10": 0.65, "HSE06-D3(BJ)": 0.58, "optB88-vdW": 0.66, "rev-vdW-DF2": 0.67}, "agreement": "The slab's 4 methods with dispersion span 0.09 eV, or 14% of r²SCAN+rVV10's value."}, {"quantity": "energy of the approximate top, from the reactants apart", "eV": {"r²SCAN+rVV10": 0.56, "HSE06-D3(BJ)": 0.47, "optB88-vdW": 0.54, "rev-vdW-DF2": 0.57}, "agreement": "The slab's 4 methods with dispersion agree on the sign, and span 0.10 eV, or 18% of r²SCAN+rVV10's value."}, {"quantity": "reaction energy with all the products on the surface, from the reactants apart", "eV": {"r²SCAN+rVV10": -0.76, "HSE06-D3(BJ)": -0.98, "optB88-vdW": -0.64, "rev-vdW-DF2": -0.71}, "agreement": "The slab's 4 methods with dispersion agree on the sign, and span 0.34 eV, or 45% of r²SCAN+rVV10's value."}, {"quantity": "reaction energy with the by-product in the gas, from the reactants apart", "eV": {"r²SCAN+rVV10": 0.42, "HSE06-D3(BJ)": 0.51, "optB88-vdW": 0.76, "rev-vdW-DF2": 0.38}, "agreement": "The slab's 4 methods with dispersion agree on the sign, and span 0.38 eV, or 90% of r²SCAN+rVV10's value."}, {"quantity": "desorption energy of the by-product, which includes the surface's relaxation afterwards, with no barrier searched for", "eV": {"r²SCAN+rVV10": 1.18, "HSE06-D3(BJ)": 1.49, "optB88-vdW": 1.4, "rev-vdW-DF2": 1.08}, "agreement": "The slab's 4 methods with dispersion agree on the sign, and span 0.41 eV, or 35% of r²SCAN+rVV10's value."}], "notes": ["HSE06-D3(BJ)'s values are less sure, since the program warned of the approximate top (unconfirmed state)."], "states": [{"state": "the approximate top", "lengths_Å": {"H140–O81": 2.28, "Mo117–H139": 2.61, "H139–H140": 0.75, "Mo117–O81": 3.0}, "bonded_neighbours_Å": {"O81": "Ti73 1.69", "Mo117": "H138 1.66, 10 C at 2.23 to 2.36", "H139": "H140 0.75", "H140": "H139 0.75"}, "bader_charges_e": {"O81": -1.03, "Mo117": 1.42, "H139": -0.05, "H140": 0.04}, "gap_eV": {"r²SCAN+rVV10": 1.38, "HSE06-D3(BJ)": 2.41}, "dipole_e_Å": 1.21}, {"state": "the surface after the step", "is": "a minimum", "energy_eV": -0.76, "lengths_Å": {"H140–O81": 1.0, "Mo117–H139": 1.69, "H139–H140": 2.07, "Mo117–O81": 3.65}, "bonded_neighbours_Å": {"O81": "H140 1.00, Ti73 1.78", "Mo117": "H139 1.69, H138 1.69, 10 C at 2.24 to 2.35", "H139": "Mo117 1.69", "H140": "O81 1.00"}, "bader_charges_e": {"O81": -1.15, "Mo117": 1.36, "H139": -0.28, "H140": 0.6, "sum over the atoms from the gas": 0.32}, "gap_eV": {"r²SCAN+rVV10": 0.47, "HSE06-D3(BJ)": 1.37}, "band_edges_from_the_vacuum_eV": {"r²SCAN+rVV10": {"highest_filled": -4.56, "lowest_empty": -4.1}, "HSE06-D3(BJ)": {"highest_filled": -5.06, "lowest_empty": -3.69}}, "dipole_e_Å": 0.7}, {"state": "the product without its by-product", "bonded_neighbours_Å": {"O81": "H140 0.97, Ti73 1.81", "H140": "O81 0.97"}, "bader_charges_e": {"O81": -1.13, "H140": 0.61}, "gap_eV": {"r²SCAN+rVV10": 3.22, "HSE06-D3(BJ)": 4.4}, "dipole_e_Å": 0.31}], "positions_Å": {"the approximate top": "Ti73 5.47 10.82 14.02; O81 5.81 11.15 15.64; Mo117 8.12 12.01 17.34; H139 6.38 10.34 18.34; H140 5.98 10.23 17.71", "the product without its by-product": "Ti73 5.41 10.80 13.92; O81 5.78 11.10 15.66; H140 6.27 10.40 16.13"}, "notes_on_the_results": {"doubts": ["Its by-product was taken away and the rest relaxed. A short scan of any bond that held it met nothing harder than the reaction itself, but no saddle was searched for, so the rate is an upper limit."]}}, {"sort": "transfer of its hydrogen to the fragment's C₅H₅", "equation": "MoH(C₅H₅)₂* + H₂ → MoH₂(C₅H₅)* + CpH", "reacting_bonds": {"where_the_path's_search_began": "at the grafted Mo, with the molecule's hydrogen going straight to the C₅H₅", "bonds_to_form": ["H140–C128", "Mo117–H139"], "bonds_to_break": ["H139–H140"], "bonds_free_to_break_or_stay": ["Mo117–C128", "Mo117–C129", "Mo117–C130", "Mo117–C131", "Mo117–C132"]}, "outcome": "Two saddles were found on the path. The product has a lower form, which DFT relaxed from another start, and the way to it wasn't calculated.", "doubts": ["Some of these results are doubtful; see the notes after them."], "reference": "Its energies count from another form of the surface, 0.04 eV below the prepared one in r²SCAN+rVV10, unlike the binding's. A barrier from the bound molecule, and the rates, take each state from its own form of the surface, and the plain difference of the two states' energies is 0.04 eV smaller.", "values": [{"quantity": "barrier, from the bound molecule to the highest saddle", "eV": {"r²SCAN+rVV10": 1.65, "HSE06-D3(BJ)": 1.66, "optB88-vdW": 1.67, "rev-vdW-DF2": 1.64}, "agreement": "The slab's 4 methods with dispersion span 0.03 eV, or 2% of r²SCAN+rVV10's value."}, {"quantity": "energy of the highest saddle, from the reactants apart", "eV": {"r²SCAN+rVV10": 1.56, "HSE06-D3(BJ)": 1.55, "optB88-vdW": 1.55, "rev-vdW-DF2": 1.54}, "agreement": "The slab's 4 methods with dispersion agree on the sign, and span 0.02 eV, or 1% of r²SCAN+rVV10's value."}, {"quantity": "reaction energy with all the products on the surface, from the reactants apart", "eV": {"r²SCAN+rVV10": 0.24, "HSE06-D3(BJ)": 0.24, "optB88-vdW": 0.27, "rev-vdW-DF2": 0.25}, "agreement": "The slab's 4 methods with dispersion agree on the sign, and span 0.03 eV, or 13% of r²SCAN+rVV10's value."}, {"quantity": "reaction energy with the by-product in the gas, from the reactants apart", "eV": {"r²SCAN+rVV10": 1.04, "HSE06-D3(BJ)": 1.02, "optB88-vdW": 1.15, "rev-vdW-DF2": 1.07}, "agreement": "The slab's 4 methods with dispersion agree on the sign, and span 0.13 eV, or 12% of r²SCAN+rVV10's value."}, {"quantity": "the same, with the product in its settled form", "eV": {"r²SCAN+rVV10": 0.81, "HSE06-D3(BJ)": 0.87, "optB88-vdW": 0.89, "rev-vdW-DF2": 0.76}, "agreement": "The slab's 4 methods with dispersion agree on the sign, and span 0.13 eV, or 16% of r²SCAN+rVV10's value."}, {"quantity": "desorption energy of the by-product, which includes the surface's relaxation afterwards, with no barrier searched for", "eV": {"r²SCAN+rVV10": 0.8, "HSE06-D3(BJ)": 0.78, "optB88-vdW": 0.88, "rev-vdW-DF2": 0.82}, "agreement": "The slab's 4 methods with dispersion agree on the sign, and span 0.10 eV, or 12% of r²SCAN+rVV10's value."}], "notes": ["Where two minima follow each other on the path, the saddle between them wasn't located. They can differ in conformation or in bonding."], "states": [{"state": "saddle 2", "is": "a saddle", "energy_eV": 1.56, "lengths_Å": {"H140–C128": 1.48, "Mo117–H139": 1.73, "H139–H140": 1.16, "Mo117–C128": 2.49, "Mo117–C129": 2.15, "Mo117–C130": 2.46, "Mo117–C131": 3.3, "Mo117–C132": 3.38}, "angles_deg": {"H139–H140–C128": 153, "Mo117–C128–H140": 46, "H140–H139–Mo117": 74, "C128–Mo117–H139": 72, "C129–Mo117–H139": 98, "C130–Mo117–H139": 79, "C131–Mo117–H139": 56, "C132–Mo117–H139": 54}, "imaginary_wavenumber_per_cm": 1022, "bonded_neighbours_Å": {"Mo117": "H138 1.68, H139 1.73, H140 1.80, 8 C at 2.15 to 2.49, O81 2.15", "C128": "H133 1.08, C129 1.46, C132 1.49, Mo117 2.49", "C129": "H134 1.08, C130 1.43, C128 1.46, Mo117 2.15", "C130": "H135 1.08, C129 1.43, C131 1.46, Mo117 2.46", "C131": "H136 1.08, C132 1.35, C130 1.46", "C132": "H137 1.08, C131 1.35, C128 1.49", "H139": "Mo117 1.73", "H140": "Mo117 1.80"}, "bader_charges_e": {"Mo117": 1.6, "C128": -0.12, "C129": -0.17, "C130": -0.13, "C131": -0.02, "C132": -0.04, "H139": -0.22, "H140": 0.05}, "gap_eV": {"r²SCAN+rVV10": 1.37, "HSE06-D3(BJ)": 2.31}, "dipole_e_Å": 0.93}, {"state": "the path's end", "is": "a minimum", "energy_eV": 0.24, "lengths_Å": {"H140–C128": 1.09, "Mo117–H139": 1.68, "H139–H140": 4.61, "Mo117–C128": 2.93, "Mo117–C129": 2.28, "Mo117–C130": 2.21, "Mo117–C131": 2.34, "Mo117–C132": 2.47}, "bonded_neighbours_Å": {"Mo117": "H139 1.68, H138 1.71, 9 C at 2.21 to 2.47, O81 2.21", "C128": "H140 1.09, H133 1.10, C129 1.51, C132 1.51", "C129": "H134 1.08, C130 1.43, C128 1.51, Mo117 2.28", "C130": "H135 1.08, C131 1.43, C129 1.43, Mo117 2.21", "C131": "H136 1.08, C132 1.40, C130 1.43, Mo117 2.34", "C132": "H137 1.08, C131 1.40, C128 1.51, Mo117 2.47", "H139": "Mo117 1.68", "H140": "C128 1.09"}, "bader_charges_e": {"Mo117": 1.6, "C128": 0.1, "C129": -0.15, "C130": -0.16, "C131": -0.1, "C132": -0.1, "H139": -0.2, "H140": 0.01}, "gap_eV": {"r²SCAN+rVV10": 1.96, "HSE06-D3(BJ)": 2.91}, "dipole_e_Å": 1.04}, {"state": "the surface after the step", "is": "a minimum", "lengths_Å": {"Mo117–H139": 1.67}, "bonded_neighbours_Å": {"Mo117": "H138 1.67, H139 1.67, O81 2.01, O45 2.45, O24 2.49, C118 2.22, C119 2.23, C122 2.28, C120 2.29, C121 2.33", "H139": "Mo117 1.67"}, "bader_charges_e": {"Mo117": 1.55, "H139": -0.26}, "gap_eV": {"r²SCAN+rVV10": 0.51, "HSE06-D3(BJ)": 1.41}, "band_edges_from_the_vacuum_eV": {"r²SCAN+rVV10": {"highest_filled": -4.95, "lowest_empty": -4.44}, "HSE06-D3(BJ)": {"highest_filled": -5.46, "lowest_empty": -4.05}}, "dipole_e_Å": 0.44, "other_bonds_since_the_reactants": "O24–Mo117 and O45–Mo117 formed"}, {"state": "the settled product", "bonded_neighbours_Å": {"Mo117": "H138 1.69, H139 1.70, O81 2.07, O38 2.23, O24 2.30, C119 2.22, C118 2.23, C120 2.27, C122 2.32, C121 2.33", "H139": "Mo117 1.70"}, "bader_charges_e": {"Mo117": 1.63, "H139": -0.33}, "gap_eV": {"r²SCAN+rVV10": 0.73, "HSE06-D3(BJ)": 1.66}, "dipole_e_Å": 0.77}], "notes_on_the_results": {"doubts": ["As the surface before the step was relaxed, Mo117–C128, Mo117–C131 and Mo117–C132 formed, so it may differ from its description.", "Another proposed path, which might be lower, came to nothing in DFT. The path has a hump, at which no saddle was found.", "The relaxation of intermediate 2 ran out of steps, with a largest force of 0.07 eV/Å."]}}], "rates": {"about": "Rates are by transition-state theory, from each named method's energies on r²SCAN+rVV10's structures, with a value for each temperature. The spread is the range of the methods' logarithms. rev-vdW-DF2 and optB88-vdW are close kin, so their agreement shows little. Gases are ideal, with their translation, rigid rotation, symmetry number and spin. Calculated vibrations are r²SCAN+rVV10's harmonic ones, of the whole molecule and of the surface's light atoms that it engages. A small imaginary one counts as real, and any under 50 cm⁻¹ is raised to that. Estimated vibrations come from a rule of ours, which turns a gas's rigid motions into soft vibrations and is fitted to calculated ones, so their prefactors are only typical ones. On 919 calculated states, most of them outside that fit, it misses the free energy's thermal part by 12% on average (about 13-fold in a rate at 280 °C), and by far more with bulky ligands, so it's shifted to match a like calculated state where there is one. Where H₂ meets a precursor's fragment, the estimate for a top or an added product is instead the median of the like calculated ones, which misses those by 7% on average. Every site is taken to cover 0.2 nm², to match the calculated one, to ignore its neighbours and to trap each molecule that strikes it while it's empty. Desorption follows from that by detailed balance. “At once” marks a constant over kT/h, about 10¹³ s⁻¹, where this theory fails and no spread is given. A reaction's rate is how fast an unreacted site is converted for good, if that were its only reaction. A product can fall back until its by-product leaves, or until a further step uses it up, which is assumed to take a second. Only the time that a site spends unreacted is counted, so a rate can exceed that step's. The rate includes the wait for a molecule, so it can't exceed the collisions, and methods that all reach that limit may still differ on the barrier. Tunnelling, other conformers and a weakly bound molecule's free gliding are left out, so the spread isn't the whole error. These are single steps on an ideal face, and not rates of growth.", "celsius": [150, 250, 350, 450], "gas_pressure_Pa": 10, "log10_collisions_with_a_site_per_second": [5.3, 5.2, 5.2, 5.1], "the_whole_molecule": {"vibrations": "calculated", "entropy_of_adsorption_J_per_mol_K_at_250_C_and_1_bar": -64, "desorption": {"log10_prefactor_per_second_at_250_C": 12.3, "arrhenius_activation_energy_eV_at_250_C": {"rev-vdW-DF2": 0.01, "optB88-vdW": 0.03, "HSE06-D3(BJ)": 0.02}, "log10_rate_constant_per_second": {"r²SCAN+rVV10": [12.3, 12.4, 12.3, 12.3], "rev-vdW-DF2": [12.3, 12.3, 12.3, 12.3], "optB88-vdW": [12.0, 12.1, 12.1, 12.1], "HSE06-D3(BJ)": [12.1, 12.2, 12.2, 12.2], "spread": [0.3, 0.3, 0.2, 0.2]}}, "log10_share_of_sites_taken_if_it_did_not_react": {"r²SCAN+rVV10": [-7.1, -7.2, -7.2, -7.2], "rev-vdW-DF2": [-7.0, -7.1, -7.1, -7.1], "optB88-vdW": [-6.7, -6.9, -6.9, -7.0], "HSE06-D3(BJ)": [-6.8, -6.9, -7.0, -7.0], "spread": [0.4, 0.3, 0.3, 0.2]}}, "reactions": [{"equation": "MoH(C₅H₅)₂* + H₂ → MoH₂(C₅H₅)₂* + H*, with that H on an atom that held the fragment, and then MoC₁₀H₁₂ leaves to the gas", "note": "An approximate top stands in for its transition state, so its rate is rough.", "vibrations": "calculated and estimated", "over_its_transition_state_from_the_bound_molecule": {"log10_prefactor_per_second_at_250_C": 11.2, "arrhenius_activation_energy_eV_at_250_C": {"r²SCAN+rVV10": 0.65, "rev-vdW-DF2": 0.67, "optB88-vdW": 0.66, "HSE06-D3(BJ)": 0.58}, "log10_rate_constant_per_second": {"r²SCAN+rVV10": [3.5, 4.9, 6.0, 6.7], "rev-vdW-DF2": [3.3, 4.8, 5.8, 6.6], "optB88-vdW": [3.4, 4.9, 5.9, 6.7], "HSE06-D3(BJ)": [4.3, 5.6, 6.5, 7.2], "spread": [1.0, 0.8, 0.7, 0.6]}}, "log10_reverse_rate_constant_per_second": {"r²SCAN+rVV10": [-0.8, 2.1, 4.1, 5.6], "rev-vdW-DF2": [-0.2, 2.6, 4.5, 5.9], "optB88-vdW": [0.9, 3.5, 5.3, 6.6], "HSE06-D3(BJ)": [-2.3, 0.9, 3.1, 4.7], "spread": [3.2, 2.6, 2.2, 1.9]}, "desorption_of_its_by_product": {"log10_prefactor_per_second_at_250_C": 18.1, "arrhenius_activation_energy_eV_at_250_C": {"r²SCAN+rVV10": 1.07, "rev-vdW-DF2": 0.97, "optB88-vdW": 1.29, "HSE06-D3(BJ)": 1.38}, "log10_rate_constant_per_second": {"r²SCAN+rVV10": [5.3, 7.8, 9.4, 10.6], "rev-vdW-DF2": [6.5, 8.7, 10.2, 11.3], "optB88-vdW": [2.7, 5.7, 7.7, 9.1], "HSE06-D3(BJ)": [1.7, 4.8, 7.0, 8.5], "spread": [4.8, 3.9, 3.2, 2.8]}}, "log10_chance_that_a_colliding_molecule_reacts_before_it_leaves": {"r²SCAN+rVV10": [-8.9, -7.4, -6.4, -5.6], "rev-vdW-DF2": [-9.0, -7.5, -6.4, -5.7], "optB88-vdW": [-8.6, -7.2, -6.2, -5.5], "HSE06-D3(BJ)": [-7.8, -6.5, -5.6, -5.0], "spread": [1.2, 1.0, 0.8, 0.7]}, "log10_rate_per_site_per_second_if_it_were_the_only_reaction": {"r²SCAN+rVV10": [-3.6, -2.2, -1.2, -0.5], "rev-vdW-DF2": [-3.7, -2.3, -1.3, -0.5], "optB88-vdW": [-3.3, -2.0, -1.0, -0.3], "HSE06-D3(BJ)": [-2.5, -1.3, -0.5, 0.2], "spread": [1.2, 1.0, 0.8, 0.7]}}, {"equation": "MoH(C₅H₅)₂* + H₂ → MoH₂(C₅H₅)* + CpH", "vibrations": "calculated and estimated", "over_its_transition_state_from_the_bound_molecule": {"log10_prefactor_per_second_at_250_C": 9.9, "log10_rate_constant_per_second": {"r²SCAN+rVV10": [-9.5, -5.8, -3.3, -1.4], "rev-vdW-DF2": [-9.3, -5.6, -3.2, -1.4], "optB88-vdW": [-9.7, -5.9, -3.4, -1.6], "HSE06-D3(BJ)": [-9.5, -5.8, -3.3, -1.5], "spread": [0.4, 0.3, 0.2, 0.2]}}, "log10_rate_per_site_per_second_if_it_were_the_only_reaction": {"r²SCAN+rVV10": [-16.6, -12.9, -10.4, -8.6], "rev-vdW-DF2": [-16.3, -12.7, -10.3, -8.5], "optB88-vdW": [-16.4, -12.8, -10.3, -8.6], "HSE06-D3(BJ)": [-16.4, -12.8, -10.3, -8.5], "spread": [0.3, 0.2, 0.1, 0.1]}}]}, "notes_on_the_results": {"doubts": ["This is one patch of 1.5 nm² of one glass, whose sites differ from each other and from other patches'. It has a hollow about 5 Å deep. In r²SCAN+rVV10 its three water molecules gain 1.35, 1.05 and 0.44 eV in turn, so the last is too weakly bound to stay even in moist air, and the second would probably desorb in a hot, dry reactor.", "The fragment is taken as given. By r²SCAN+rVV10 at 250 °C and 10 Pa it forms at 10^-1.0 s⁻¹ for each site."]}, "run_times": ["r²SCAN+rVV10 relaxation, with the learned potential PET-MAD choosing the steps, 16 runs (117 to 140 atoms): 126 to 1,222 s each on 16 vCPUs (AMD EPYC, Intel Xeon).", "r²SCAN+rVV10 single point, with a search for lower electronic states, 23 runs (117 to 140 atoms): 127 to 922 s each on 16 vCPUs (AMD EPYC, Intel Xeon).", "r²SCAN+rVV10 relaxation of a molecule in the DFT code, with the learned potential PET-MAD choosing the steps, 3 runs (2 to 23 atoms): 13 to 72 s each on 8 vCPUs (AMD EPYC, Intel Xeon).", "r²SCAN+rVV10 single point of a molecule in the DFT code, with a search for lower electronic states, 3 runs (2 to 23 atoms): 18 to 112 s each on 8 vCPUs (AMD EPYC, Intel Xeon).", "search for the step's paths with the learned potential PET-MAD and D3(BJ), 2 runs (140 atoms): 1,374 to 5,696 s each on 16 vCPUs (Intel Xeon).", "first guesses at the step's saddles with the learned potential PET-MAD and D3(BJ), 2 runs (140 atoms): 485 to 739 s each on 16 vCPUs (AMD EPYC, Intel Xeon).", "searches for saddles and their ends with a learned potential, and not DFT, 6 runs (140 atoms): 16 to 620 s each on one shared H100.", "turning groups about their bonds, with no energies, 2 runs: 2 to 4 s each on 4 vCPUs (Intel Xeon).", "checks of the proposed structures with the learned potential PET-MAD and D3(BJ), 2 runs (140 atoms): 450 to 591 s each on 8 vCPUs (Intel Xeon).", "r²SCAN+rVV10 search for saddles and their ends in the DFT code, with the learned potential PET-MAD choosing the steps, 2 runs (140 atoms): 10,027 to 11,756 s each on 32 vCPUs (Intel Xeon).", "search for the lowest product with the learned potential PET-MAD and D3(BJ) (140 atoms): 589 s on 16 vCPUs (AMD EPYC).", "r²SCAN+rVV10 search near a path's top in the DFT code, with the learned potential PET-MAD choosing the steps (140 atoms): 3,074 s on 16 vCPUs (Intel Xeon).", "rev-vdW-DF2 single point, with a search for lower electronic states, 8 runs (117 to 140 atoms): 69 to 199 s each on 16 vCPUs (AMD EPYC, Intel Xeon).", "optB88-vdW single point, with a search for lower electronic states, 8 runs (117 to 140 atoms): 59 to 285 s each on 16 vCPUs (AMD EPYC, Intel Xeon).", "HSE06-D3(BJ) single point, with a search for lower electronic states, 8 runs (117 to 140 atoms): 516 to 1,359 s each on 16 vCPUs (AMD EPYC, Intel Xeon).", "ωB97M-V single point, with a search for lower electronic states, 3 runs (117 to 140 atoms): 1,892 to 3,002 s each on 16 vCPUs (AMD EPYC, Intel Xeon).", "anneals by molecular dynamics, and relaxations with a learned potential, and not DFT, 2 runs (129 to 140 atoms): 50 to 62 s each on one shared H100.", "rev-vdW-DF2 single point of a molecule in the DFT code, with a search for lower electronic states, 3 runs (2 to 23 atoms): 10 to 84 s each on 8 vCPUs (AMD EPYC, Intel Xeon).", "optB88-vdW single point of a molecule in the DFT code, with a search for lower electronic states, 3 runs (2 to 23 atoms): 10 to 81 s each on 8 vCPUs (AMD EPYC, Intel Xeon).", "HSE06-D3(BJ) single point of a molecule in the DFT code, with a search for lower electronic states, 2 runs (2 to 11 atoms): 9 to 31 s each on 8 vCPUs (AMD EPYC).", "r²SCAN+rVV10 search for saddles and their ends in the DFT code, with the learned potential PET-MAD choosing the steps, 2 runs (140 atoms): 2,129 to 8,068 s each on 16 vCPUs (AMD EPYC, Intel Xeon).", "rev-vdW-DF2 single points on 5 structures in the DFT code, with a search for lower electronic states (140 atoms): 457 s on 16 vCPUs (AMD EPYC).", "optB88-vdW single points on 5 structures in the DFT code, with a search for lower electronic states (140 atoms): 359 s on 16 vCPUs (AMD EPYC).", "HSE06-D3(BJ) single points on 5 structures in the DFT code, with a search for lower electronic states (140 atoms): 3,328 s on 16 vCPUs (AMD EPYC).", "r²SCAN+rVV10 force constants by finite differences in the DFT code, 7 runs (117 to 140 atoms): 160 to 3,717 s each on 16 vCPUs (AMD EPYC, Intel Xeon).", "r²SCAN+rVV10 force constants by finite differences in the DFT code, 2 runs (2 to 23 atoms): 25 to 1,984 s each on 8 vCPUs (AMD EPYC, Intel Xeon).", "HSE06-D3(BJ) single point of a molecule in the DFT code, with a search for lower electronic states (23 atoms): 70 s on 16 vCPUs (Intel Xeon).", "ωB97M-V single point of a molecule in the DFT code, with a search for lower electronic states (23 atoms): 347 s on 16 vCPUs (Intel Xeon)."]}